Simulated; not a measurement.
{"formula": "HfTe2", "space_group": "P-3m1", "property": "dilute substitutional solute", "of": {"solute": "Mn"}, "method": {"name": "r²SCAN+rVV10 supercell, relaxed in a fixed cell and corrected for its strain", "program": "dft", "known_error": "In pure non-magnetic metals, plain r²SCAN missed 22 measured heats of solution by 0.13 eV on average and up to 0.5, 32 changes of volume by 0.6 Å³ and up to 3.8, with transition metals' the worst, and 18 bindings with a vacancy by 0.07 eV and up to 0.2, and all three heats at saturation were 0.3 to 0.7 eV too high; no compound was checked."}, "notes": ["One atom of Mn took the place of one of Hf or Te in a supercell of 54 atoms that repeats every 11.9 Å, and the atoms were relaxed in the fixed cell. Each of two unlike sites was calculated.", "The values leave out spin–orbit coupling."], "caution": "Some of these results are doubtful; see the notes after them.", "structure": {"cell": {"a": 3.977, "c": 6.758}, "sites": [["Hf", "1a", 0, 0, 0], ["Te", "2d", "1/3", "2/3", 0.2579]], "relaxed_in": "r²SCAN+rVV10", "starting_structure": "a calculated one from the Materials Project"}, "values": {"replaces": "Hf", "heat_of_solution_from_its_element_eV": -0.77, "chemical_potential_of_the_replaced_atom_for_that_heat_from_its_element_eV": -2.89, "heat_of_solution_at_saturation_eV": 0.39, "change_of_volume_Å3_per_solute_atom": -3.9, "solute_moment_μB": 3.9}, "ground_state": {"method": "r²SCAN+rVV10", "program": "dft", "energy_above_hull_meV_per_atom": 0, "magnetic_order": "none"}, "notes_on_the_results": {"notes": ["Its heat of solution on Hf is −0.77 eV, counted from antiferromagnetic δ-Mn (space group Im-3m, lower in r²SCAN+rVV10 than its usual form), so dissolving it gives off heat. That is for the growth of the host that favours the solute most, with a chemical potential, counted from the element at 0 K, of −2.89 eV for Hf, in equilibrium with solid HfTe₅ from the Materials Project. The heat would be 2.18 eV on Te, in the growth that favours each. So those differences needn't be site preferences. The Mn prefers the site of Hf to that of Te by 4.21 eV where the host is grown poorest in Hf, and the site of Hf to that of Te by 0.44 eV where it is poorest in Te. At saturation the heat on Hf is 0.39 eV, with chemical potentials, counted from the elements at 0 K, of −1.16 eV for Mn and −2.89 eV for Hf, in equilibrium with solid MnTe₂ from the Materials Project. The higher the heat at saturation, the less dissolves.", "With the Mn on Hf, relaxing moves the nearest atoms: 6 Te by 0.07 Å inwards. The Mn stays on the site, and as nearest neighbours has 6 Te at 2.82 Å. By the cell's stress and the host's bulk modulus, each atom of Mn would shrink the crystal by 3.9 Å³, or 13% of a mean atom's volume. The Mn has a moment of 3.94 μB. A real solute's may fluctuate or be screened, which this calculation can't show, and its size and heat depend on it. The cell has a net moment of 3.67 μB, along the solute's.", "On Te the Mn would change the volume by −11.5 Å³, ends 1.29 Å off the site, has a moment of 4.64 μB, and has 1 Hf at 3.02 Å and 4 Te at 3.06 to 3.21 Å.", "No site between the atoms was calculated. Each cell was relaxed again after the Mn had been pushed 0.3 Å off its place, so that no symmetry could hold it. That lowered the cell's energy by 0.05 eV for the lone Mn on Te, and the results above are for that form. A lower form may still have been missed. Zero-point motion and the entropy of vibrations are left out.", "The remaining notes are on the crystal's structure and ground state.", "Spin–orbit coupling takes the ground state's density of states at the Fermi level from 0.12 to 0.21 per eV per atom."]}, "run_times": {"this_property": ["Choice of a supercell: 3 s on 16 vCPUs (Intel Xeon).", "r²SCAN+rVV10 single point (3 atoms, 2,250 k-points): 9 s on 4 vCPUs (AMD EPYC 9R45).", "r²SCAN+rVV10 single point, 2 runs (3 atoms, 2,250 k-points): 16 s each on 4 vCPUs (AMD EPYC).", "r²SCAN+rVV10 single point, 5 runs (54 atoms, spin-polarised): from 56 s (18 k-points) to 4.9 min (5×5×5 k-mesh) on 16 vCPUs (AMD EPYC), summing to 14 min.", "r²SCAN+rVV10 single point (54 atoms, 5×5×5 k-mesh, spin-polarised): 13 min on 32 vCPUs (Intel Xeon).", "r²SCAN+rVV10 relaxation in a fixed cell, 9 runs (54 atoms, 18 k-points): from 34 s (4 steps) to 12 min (spin-polarised, 10 steps) on 16 vCPUs (AMD EPYC), summing to 33 min.", "Together these used 20 vCPU-hours.", "Its runs, timed or not, include those on the perfect crystal, but not any shared ones behind its elements' energies and its competing phases."]}}